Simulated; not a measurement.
{"formula": "Gd0.875Y0.125NbO4", "space_group": "C2/c", "property": "random alloy", "of": {"alloy": "Gd1-xYxNbO4", "x": 0.125}, "method": {"name": "r²SCAN on a special quasirandom cell of 96 atoms, at 0 K and without the entropy of mixing; the gap is HSE06's without spin–orbit coupling, from that cell's highest filled level to its lowest empty one", "program": "The DFT code, and icet 4.0 for the arrangement"}, "notes": ["The gap is that of one small arrangement, whose outermost levels may lie on a few atoms, so it can differ in a larger cell.", "In our tests two codes' mixing energies differed by up to 1.3 meV per atom, which here would be 0.07 eV in the interaction parameter.", "r²SCAN can choose the wrong magnetic order for an end member, or give one to a crystal that really has none.", "The cell holds only 2 Y atoms, so it is a rough stand-in for a random alloy.", "The distances are means over each shared site's 8 nearest atoms.", "Our list of phases has no other structure of this formula, so none was compared."], "values": {"band_gap_eV": 5.26, "mixing_energy_meV_per_atom": 0.3, "interaction_parameter_eV_per_shared_site": 0.016, "formation_energy_eV_per_atom": -3.418, "net_spin_moment_μB_per_atom": 0.0, "mean_sizes_of_spin_moments_in_atomic_spheres_μB": {"Gd": 6.88}, "density_g_per_cm3": 6.69, "volume_Å3_per_atom": 12.65, "volume_above_vegards_law_percent": 0.0, "mean_nearest_neighbour_distances_Å": {"Gd–O": 2.39, "Y–O": 2.37}}, "structure": {"cell": {"a": 7.149, "b": 11.102, "c": 5.125, "beta": 131.72}, "sites": [[{"Gd": 0.875, "Y": 0.125}, "4e", 0, 0.1286, 0.25], ["Nb", "4e", 0, 0.6076, 0.25], ["O", "8f", 0.1578, 0.2907, 0.6615], ["O", "8f", 0.245, 0.4674, 0.1969]], "relaxed_in": "r²SCAN", "starting_structure": "one between the relaxed GdNbO4 and YNbO4, both begun in the structure of GdNbO4, which is a calculated one from the Materials Project"}, "ground_state": {"method": "r²SCAN", "program": "dft", "energy_above_hull_meV_per_atom": 0}, "notes_on_the_results": {"notes": ["The cell's spins were started in the antiferromagnetic order that was found for GdNbO4. No other start was tried, so a lower state may exist, and a real alloy's spins may be disordered. The mixing energy is taken from each end member's own lowest state, which for YNbO4 has no moments.", "The search for the arrangement kept half of the Y atoms on the sites of each direction of spin, as a random alloy has them on average.", "The structure is the supercell's average, in GdNbO4's symmetry, and the atoms lie up to 0.03 Å from its sites. A learned potential took the relaxation's first steps, and DFT finished it.", "The formation energy is relative to ferromagnetic hcp Gd, hcp Y (ferromagnetic in r²SCAN, unlike the real metal; the moments lower it by about 40 meV per atom), bcc Nb and O₂ molecules."], "on_the_method": {"known_error": "In our tests on 35 oxides of early transition metals to which it gave over 4 eV, HSE06's gap was always wider than the measured one, mostly an edge of absorption, by 1.0 eV on average."}}, "run_times": {"this_property": ["r²SCAN single point, 11 runs: from 9 s (12 atoms, 60 k-points, spin-polarised, light settings) to 50 s (12 atoms, 256 k-points, spin-polarised) on 4 vCPUs, summing to 3.5 min.", "r²SCAN single point, 7 runs (spin-polarised): from 9 s (24 atoms, 30 k-points, light settings) to 21 min (96 atoms, 48 k-points) on 16 vCPUs, summing to 22 min.", "r²SCAN relaxation, 2 runs (12 atoms): 12 s (75 k-points, 6 steps) and 23 s (60 k-points, spin-polarised, 7 steps) on 4 vCPUs.", "r²SCAN relaxation (96 atoms, 8 k-points, spin-polarised, 5 steps): 1.9 min on 16 vCPUs (Intel Xeon).", "r²SCAN single point with band energies, 5 runs (12 atoms): from 7 s (75 k-points, bands at 27 k-points) to 2.0 min (256 k-points, bands at 111 k-points, spin-polarised) on 4 vCPUs, summing to 4.3 min.", "r²SCAN single point with band energies, 3 runs: from 10 s (12 atoms, 75 k-points, bands at 111 k-points) to 21 min (96 atoms, 48 k-points, bands at 22 k-points, spin-polarised) on 16 vCPUs, summing to 36 min.", "The learned potential PET-MAD, first guess at the structure, which DFT may not use (12 atoms): 13 s on 4 vCPUs (Intel Xeon).", "The learned potential PET-OMat, relaxations of the shaken end members, with the choice of their supercell (96 atoms): 39 s on 4 vCPUs (Intel Xeon).", "icet and the learned potential PET-OMat, search for a special quasirandom structure, and its relaxation to start DFT from, 2 runs (96 atoms): 24 to 26 s each on 4 vCPUs.", "HSE06 single point with band energies (96 atoms, 4 k-points, bands at 1 k-point, spin-polarised): 7.5 min on 32 vCPUs (Intel Xeon).", "Together these used 20 vCPU-hours.", "Its runs, timed or not, include those on its pure end members."]}}